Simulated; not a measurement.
{"formula": "Co2FePdSe6", "space_group": "R3", "property": "band gap", "method": {"name": "HSE06, without phonons or spin–orbit coupling", "program": "dft", "known_error": "In our tests HSE06 left no gap in two magnets that are measured to have one of about 1 eV or more."}, "notes": ["The calculation keeps the crystal's symmetry, so it could miss a gap that needs orbitals or charges to order, or atoms to pair.", "The remaining notes are on the crystal's structure and ground state.", "Without a U, r²SCAN can turn an insulating sulfide or selenide with moments into a metal, as r²SCAN did GaV₄S₈ in our tests, though most such metals had no gap in HSE06 either.", "r²SCAN can give a metal moments that are too large, or that the real one lacks, and can choose the wrong order."], "caution": "Some of these results are doubtful; see the notes after them.", "structure": {"cell": {"a": 6.252, "c": 15.881}, "sites": [["Co", "3a", 0, 0, 0], ["Co", "3a", 0, 0, 0.4999], ["Fe", "3a", 0, 0, 0.6906], ["Pd", "3a", 0, 0, 0.1932], ["Se", "9b", 0.0087, 0.3204, 0.0923], ["Se", "9b", 0.0174, 0.7033, 0.5965]], "relaxed_in": "r²SCAN", "starting_structure": "a calculated one from the Alexandria database"}, "values": {"band_gap_eV": 0.0}, "ground_state": {"method": "r²SCAN", "program": "dft", "energy_above_hull_meV_per_atom": 115, "band_gap_eV": 0.0, "magnetic_order": "ferromagnetic", "kind_of_order_is_decided_in_this_method": false}, "notes_on_the_results": {"notes": ["Neither spin has a gap at the Fermi level in HSE06.", "HSE06's state is the lower of two that were found with the d or f orbitals filled differently, by 33 meV per atom.", "The remaining notes are on the crystal's structure and ground state.", "The search of magnetic orders also led to another form, with space group P1 and 18.22 Å³ per atom, which is 4 meV per atom lower.", "The magnetic order is undecided, since the lowest states are too close to rank with confidence."]}, "run_times": {"this_property": ["HSE06 single point with band energies (10 atoms, 98 k-points, bands at 10 k-points, spin-polarised): 11 min on 16 vCPUs (Intel Xeon).", "PBEsol+U single point, 8 runs (10 atoms, 16 k-points, spin-polarised): 15 to 81 s each on 4 vCPUs (Intel Xeon), summing to 6.2 min.", "PBEsol+U search for the lowest filling of the orbitals (10 atoms, 16 k-points, spin-polarised, light settings): 8.5 min on 4 vCPUs (Intel Xeon).", "HSE06 single point with band energies (10 atoms, 98 k-points, bands at 10 k-points, spin-polarised): 12 min on 16 vCPUs (Intel Xeon).", "Together these used 7.1 vCPU-hours."]}}